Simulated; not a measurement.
{"formula": "TaMoC", "space_group": "P3m1", "property": "electric field gradients and quadrupole couplings", "method": {"name": "r²SCAN", "program": "dft", "known_error": "In our tests on 74 crystals, 83 quadrupole couplings of various elements lay typically 10% from the measured ones, and within 25% four times in five, though small ones can be far off."}, "notes": ["The gradients are for atoms at rest. Vzz is the tensor's principal value of largest size. A coupling is the size of eQVzz/h, for the isotope's tabulated quadrupole moment Q (Stone, IAEA, INDC(NDS)-0833, 2021).", "Spin–orbit coupling is left out, which can move the gradients at and beside Ta. In our tests it moved some heavy elements' by next to nothing, and Bi's in Bi₂Se₃ by over half."], "caution": "Some of these results are doubtful; see the notes after them.", "structure": {"cell": {"a": 3.095, "c": 4.747}, "sites": [["Ta", "1a", 0, 0, 0], ["Mo", "1b", "1/3", "2/3", 0.5017], ["C", "1c", "2/3", "1/3", 0.2592]], "relaxed_in": "r²SCAN", "starting_structure": "a calculated one from the Alexandria database"}, "values": {"sites": {"Ta": {"Vzz_1e21_V_per_m2": -6.08, "asymmetry": 0.0, "isotope": "181Ta", "quadrupole_coupling_size_MHz": 466, "highest_NQR_line_MHz": 99.8}, "Mo": {"Vzz_1e21_V_per_m2": -6.88, "asymmetry": 0.0, "Vzz_axis": "along c", "isotope": "95Mo", "quadrupole_coupling_size_MHz": 3.66, "highest_NQR_line_MHz": 1.1}, "C": {"Vzz_1e21_V_per_m2": -0.16, "asymmetry": 0.0}}}, "ground_state": {"method": "r²SCAN", "program": "dft", "energy_above_hull_meV_per_atom": 58, "magnetic_order": "none"}, "notes_on_the_results": {"notes": ["By Löwdin's projections, Mo's d orbitals hold 5.13 electrons, and dxy + dx²−y² − (dxz + dyz)/2 − dz² is −0.11, with z along the axis of Vzz. These counts move charge from anions to cations, so they compare only between sites with like neighbours, and to about 0.03 electron. A positive imbalance makes Vzz more positive, but uneven p orbitals, which aren't counted, often outweigh it.", "At Ta and C, a coarser mesh of k-points may change the gradient by up to a quarter, or by 0.04 × 10²¹ V/m² where it is small.", "The remaining notes are on the crystal's structure and ground state.", "Another structure of this formula, one built by analogy with a form of TaMoN, in space group P4/nmm, lies 55 meV per atom below the crystal."]}, "run_times": {"this_property": ["r²SCAN single point with electric field gradients (3 atoms, 31,104 k-points): 20 s on 16 vCPUs (AMD EPYC).", "r²SCAN single point with electric field gradients (3 atoms, 11,475 k-points): 28 s on 4 vCPUs (AMD EPYC).", "r²SCAN single point (3 atoms, 6,174 k-points): 22 s on 4 vCPUs (AMD EPYC).", "Together these used 8.7 vCPU-minutes."]}}